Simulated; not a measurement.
{"formula": "AgIn5Te8", "space_group": "F-43m", "property": "Bader charges", "method": {"name": "r²SCAN+rVV10, with Bader's analysis of the density", "program": "our DFT code", "known_error": "In our tests on over 100 crystals, our DFT code's and VASP's mean charges of an element differed by 0.01 e in the median, and by about 0.3 e at most, in perchlorates, where our DFT code's match a calculation with all the electrons."}, "notes": ["Sites are numbered by element in the order of the structure's list, and are given only where an element's atoms differ by 0.05 e or more.", "A Bader charge is not an oxidation state: in a salt it's usually smaller, and in an alloy it also counts how the atoms share the space.", "Our own script averages the atoms' charges, and gives any maximum of the density on a bond between two like atoms of a non-metal or metalloid to those atoms.", "Electrons between the atoms, as in an electride, count as an atom's unless the density has a maximum there.", "The values leave out spin–orbit coupling.", "The remaining notes are on the crystal's structure and ground state.", "r²SCAN+rVV10 puts Cu's and Ag's filled d levels too high, so such a compound's gap is typically 0.6 to 1.1 eV too narrow, and can close."], "caution": "The crystal's structure or ground state is in some doubt; see the notes after the results.", "structure": {"cell": {"a": 12.227}, "sites": [["Ag", "4a", 0, 0, 0], ["In", "4c", 0.25, 0.25, 0.25], ["In", "16e", 0.6319, 0.6319, 0.6319], ["Te", "16e", 0.3843, 0.3843, 0.3843], ["Te", "16e", 0.87, 0.87, 0.87]], "relaxed_in": "r²SCAN+rVV10", "starting_structure": "a calculated one from the Alexandria database"}, "values": {"mean_charges_e": {"Ag": 0.16, "In": 0.92, "Te": -0.6}, "charges_of_unlike_sites_e": {"In1": 0.84, "In2": 0.94, "Te1": -0.63, "Te2": -0.57}, "mean_basin_volumes_Å3": {"Ag": 25.8, "In": 20.9, "Te": 40.8}}, "ground_state": {"method": "r²SCAN+rVV10", "program": "our DFT code", "energy_above_hull_meV_per_atom": 62, "magnetic_order": "none"}, "notes_on_the_results": {"notes": ["The remaining notes are on the crystal's structure and ground state.", "The crystal lies 62 meV per atom above another structure of this formula, one from the Materials Project in space group C2.", "Another structure of this formula, one from the Materials Project in space group P-42m, lies 58 meV per atom below the crystal.", "Spin–orbit coupling takes the ground state's density of states at the Fermi level from 0.04 to 0.00 per eV per atom."]}, "run_times": {"this_property": ["Our DFT code, r²SCAN+rVV10 single point with Bader charges (14 atoms, 6×6×6 k-mesh): 78 s on 4 vCPUs (Intel Xeon)."]}}